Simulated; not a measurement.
{"formula": "AgBiSCl2", "space_group": "Cmcm", "property": "electronic permittivity and Born charges", "method": {"name": "HSE06 perturbation theory, with the ions held, on the structure from r²SCAN", "program": "dft", "known_error": "In our tests of HSE06 on 19 crystals without moments, the electronic permittivity was typically 2% from the measured one, and at worst 35% too low."}, "notes": ["The indices and the reflectance, at normal incidence, hold well below the gap and above the vibrations, and the polarisability is by Clausius and Mossotti's relation. A single permittivity is a mean over directions, and the single index and the reflectance follow from the mean electronic permittivity. The principal indices are listed lowest first, and the birefringence is their spread.", "Tensors have x along a and y in the plane of a and b, and a Born tensor is that of the atom at its site's listed position, with a row for each direction of the field.", "The structure's stability wasn't tested in HSE06.", "The values leave out spin–orbit coupling.", "The remaining notes are on the crystal's structure and ground state.", "r²SCAN puts Cu's and Ag's filled d levels too high, so such a compound's gap is typically 1 to 2 eV too narrow, and can close.", "With spin–orbit coupling a gap in r²SCAN is usually too narrow, so it needn't be nearer the real one than the gap without."], "caution": "Some of these results are doubtful; see the notes after them.", "values": {"electronic_permittivity": 5.88, "refractive_index": 2.42, "principal_refractive_indices": [2.282, 2.436, 2.548], "birefringence": 0.267, "reflectance_below_the_gap": 0.173, "electronic_polarisability_Å3_per_formula_unit": 18.0, "electronic_permittivity_tensor": [[6.49, 0, 0], [0, 5.21, 0], [0, 0, 5.94]], "born_charges_e": [{"site": "Ag", "mean": 1.11, "tensor": [[1.05, 0, 0], [0, 1.46, -0.01], [0, -0.18, 0.83]]}, {"site": "Bi", "mean": 4.55, "tensor": [[5.57, 0, 0], [0, 2.82, 0], [0, 0, 5.27]]}, {"site": "S", "mean": -1.75, "tensor": [[-3.21, 0, 0], [0, -1.4, 0], [0, 0, -0.64]]}, {"site": "Cl", "mean": -1.96, "tensor": [[-1.7, 0, 0], [0, -1.44, 0.43], [0, 0.26, -2.73]]}]}, "structure": {"cell": {"a": 4.022, "b": 13.846, "c": 8.741}, "sites": [["Ag", "4a", 0, 0, 0], ["Bi", "4c", 0, 0.2911, 0.25], ["S", "4c", 0, 0.9186, 0.25], ["Cl", "8f", 0, 0.3427, 0.5614]], "relaxed_in": "r²SCAN", "starting_structure": "a measured one from the Crystallography Open Database"}, "ground_state": {"method": "r²SCAN", "program": "dft", "energy_above_hull_meV_per_atom": 0, "magnetic_order": "none"}, "notes_on_the_results": {"notes": ["Where the gap without exact exchange is narrow or closed, as it is here, HSE06's electronic permittivity can be far off. In our test on PbS, as HSE06 relaxed it, it was 24% too low."]}, "run_times": {"this_property": ["HSE06 single point (10 atoms, 48 k-points): 17 s on 16 vCPUs (AMD EPYC).", "HSE06 DFPT permittivity and Born charges with their ground state (10 atoms, 48 k-points, 192-point k-mesh for the field's response in a reduced basis, 320-point k-mesh for the sum of the electric susceptibility, 12-point k-mesh for the exact exchange in that response): 48 min on 32 vCPUs (Intel Xeon).", "Together these used 26 vCPU-hours."]}}